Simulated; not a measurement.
{"formula": "NbOF3", "space_group": "P4_2/mnm", "property": "orbital make-up of the electronic states", "method": {"name": "r²SCAN+rVV10, with Löwdin's projections of the states", "program": "our DFT code", "known_error": "In our tests on 61 crystals, our DFT code and VASP agreed within 0.05 eV on a centre and 1 point on a share nine times in ten, but another choice of orbitals often changes a share by 10 to 60% of itself, and typically moves a centre by 0.1 eV, or by 0.3 for an early metal's d and 0.7 for a metal's p."}, "notes": ["Our DFT code projects the states on free atoms' orbitals, made orthogonal by Löwdin's method, and our own script averages over energy, so counts and shares are approximate.", "A shell's centre is the mean energy of the middle 80% of its filled states, over all its element's atoms, and its marks are the means around their 10% and 90% points. Its count includes its share of the bonds, so a formally empty shell has one too.", "What a shell has below the lowest energy that is counted, as in the 2s bands of N, O and F, is left out, so its count can be short.", "Energies are from the valence-band top, and states are counted down to −12 eV. A shell may have gaps between its marks, so its centre is a mean and needn't be a level. Weight in a distant band can pull a mark far out, and the centre too.", "The shares of the highest filled and the lowest empty state are means over any states that are degenerate with them. Those within 0.3 eV can differ, since a flatter band nearby can outweigh that state.", "The rest of the states lies in shells that aren't named, such as most elements' outer s, or in no orbital, as between the atoms. Most metals' empty p shells aren't projected on, so their neighbours' counts and shares take in part of that weight.", "The remaining notes are on the crystal's structure and ground state.", "In a wide-gap oxide of Ti, V, Nb, Ta, Mo or W, the gap in r²SCAN+rVV10 is typically 0 to 15% below the measured edge of absorption, by our tests."], "structure": {"cell": {"a": 8.324, "c": 3.788}, "sites": [["Nb", "4f", 0.1461, 0.1461, 0], ["O", "4g", 0.3744, 0.6256, 0], ["F", "4g", 0.1042, 0.8958, 0], ["F", "8i", 0.1226, 0.3656, 0]], "relaxed_in": "r²SCAN+rVV10", "starting_structure": "a calculated one from the Materials Project"}, "values": {"filled_shells": {"Nb 4d": {"electrons_per_atom": 2.3, "centre_eV": -3.74, "lower_mark_eV": -5.0, "upper_mark_eV": -1.4}, "O 2p": {"electrons_per_atom": 4.8, "centre_eV": -1.26, "lower_mark_eV": -4.2, "upper_mark_eV": -0.2}, "F 2p": {"electrons_per_atom": 5.4, "centre_eV": -2.94, "lower_mark_eV": -4.5, "upper_mark_eV": -1.6}}, "shares_within_0.3_eV_of_the_valence_band_top_percent": {"O 2p": 89, "F 2p": 7, "Nb 4d": 2, "the rest": 2}, "shares_within_0.3_eV_of_the_conduction_band_bottom_percent": {"Nb 4d": 84, "F 2p": 12, "O 2p": 2, "the rest": 1}, "shares_of_the_highest_filled_state_percent": {"O 2p": 93, "F 2p": 4, "Nb 4d": 1, "the rest": 2}, "shares_of_the_lowest_empty_state_percent": {"Nb 4d": 87, "F 2p": 13, "the rest": 1}}, "ground_state": {"method": "r²SCAN+rVV10", "program": "our DFT code", "energy_above_hull_meV_per_atom": 64, "magnetic_order": "none"}, "notes_on_the_results": {"notes": ["The remaining notes are on the crystal's structure and ground state.", "The crystal lies 64 meV per atom above another structure of this formula, one from our own calculations in space group Cmcm."]}, "run_times": {"this_property": ["Our DFT code, r²SCAN+rVV10 single point with density of states (20 atoms, 63 k-points, 735-point k-mesh for the density of states): 24 s on 16 vCPUs (Intel Xeon)."]}}